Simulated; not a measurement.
{"formula": "NaMnF3", "space_group": "Pnma", "property": "relaxed structure and ground state", "method": {"name": "vdW-DF-cx", "program": "VASP 6.6.1", "in_general": "The crystal is relaxed with density functional theory in VASP, a plane-wave PAW code, using vdW-DF-cx, a nonlocal van der Waals functional, with spin. DFT starts from a learned potential's guess (PET-MAD or PET-OMat) where that lies near the starting structure, and from the starting structure too where the guess goes far. A few collinear magnetic orders are tried wherever a moment survives, and the relaxation keeps the starting symmetry unless such an order lowers it. All this is at 0 K, for perfectly ordered crystals, without zero-point energy, spin–orbit coupling or a Hubbard U. VASP gives the energies, forces and stresses, and our own optimiser moves the atoms and the cell, with the stress corrected for the finite cutoff.", "caveats": ["This functional's exchange is a GGA's, which makes a magnetic insulator's gap far too narrow, or closes it. In our test rev-vdW-DF2 gave NiCl₂ 1.0 eV, where HSE06 gave 4.2."]}, "notes": ["This functional's exchange is a GGA's, which makes a magnetic insulator's gap far too narrow, or closes it. In our test rev-vdW-DF2 gave NiCl₂ 1.0 eV, where HSE06 gave 4.2."], "structure": {"cell": {"a": 5.784, "b": 8.009, "c": 5.541}, "sites": [["Na", "4c", 0.0597, 0.25, 0.5172], ["Mn", "4a", 0, 0, 0], ["F", "4c", 0.4505, 0.25, 0.3839], ["F", "8d", 0.1974, 0.561, 0.3072]], "relaxed_in": "vdW-DF-cx", "starting_structure": "a measured one from the Crystallography Open Database", "before_relaxation": {"space_group": "Pnma", "cell": {"a": 5.747, "b": 8.004, "c": 5.548}, "sites": [["Na", "4c", 0.0532, 0.25, 0.4926], ["Mn", "4a", 0, 0, 0], ["F", "4c", 0.4466, 0.25, 0.3792], ["F", "8d", 0.1935, 0.5578, 0.3124]]}}, "values": {"volume_Å3_per_atom": 12.83, "density_g_per_cm3": 3.49, "formation_energy_eV_per_atom": -2.552, "band_gap_eV": 2.42, "least_direct_gap_eV": 2.56, "magnetic_order": "antiferromagnetic", "net_spin_moment_μB_per_formula_unit": 0.0, "largest_atomic_spin_moment_μB": 4.14}, "measured": ["Measured at an unlisted temperature: a = 5.747 Å, b = 8.004 Å and c = 5.548 Å (Ricerca Scientifica 39, 21, 1969; COD 1527946). The relaxed volume is 0.6% larger. In the measured cell, the relaxed fractional coordinates put every atom within 0.15 Å of its measured place."], "notes_on_the_results": {"notes": ["Relaxed NaMnF₃: space group Pnma, 20 atoms in the primitive cell, 12.83 Å³ per atom, 3.49 g/cm³", "Neighbours: Na has 8 F at 2.31 to 2.86 Å [1 more F at 3.38 Å]. Mn has 6 F (4 at 2.11 and 2 at 2.12 Å) [MnF₆ octahedron]. F1 has 2 Mn at 2.12 Å and 2 Na at 2.31 and 2.38 Å. F2 has 2 Mn at 2.11 Å (144° apart) and 3 Na (1 at 2.33, 1 at 2.62 and 1 at 2.86 Å). The shortest Na–Mn distance is 3.24 Å and Na–Na 3.88 Å.", "Formation energy: −2.552 eV per atom, from bcc Na (space group Im-3m), antiferromagnetic fcc Mn (space group Fm-3m, not its usual form) and F₂ molecules.", "Magnetism: antiferromagnetic, with no net moment. Spins are opposed in all of the Mn–Mn pairs at 4.00 Å and in none at 5.54 Å. The spins form alternating (110) layers, 2.3 Å apart. The pairs that F bridges at over 140° are Mn–F–Mn at 4.00 Å (141 to 144°), all opposed. The moments within atomic spheres, whose radii are about 0.4 of each atom's shortest bond and so grow with it, are Mn ±4.14 μB.", "This is the lowest state found from 17 collinear starts. On the structure relaxed from parallel spins, rougher runs with fewer k-points give the states these energies in meV per Mn, by the share of Mn–Mn pairs that are opposed: this order (all at 4.01 Å, none at 5.55 Å and none at 5.68 Å), −53; 5/6 at 4.01 Å, none at 5.55 Å and half at 5.68 Å, −46; 2/3 at 4.01 Å, none at 5.55 Å and all at 5.68 Å, −38; 2/3 at 4.01 Å, none at 5.55 Å and half at 5.68 Å, −36; parallel, 0. With each relaxed and with the full k-points, this state lies 55 meV per Mn below parallel spins. The list leaves out further states, from −33 up.", "Band gap (vdW-DF-cx): 2.42 eV, indirect, from the zone-boundary point k = (0, 0.5, 0.5) to Γ. The least direct gap is 2.56 eV, at Γ. Here k is in the reciprocal axes of the conventional cell."]}, "run_times": {"this_calculation": ["VASP, vdW-DF-cx single point, 22 runs (spin-polarised): from 70 s (20 atoms, 24 k-points, light settings) to 6.5 min (40 atoms, 12 k-points, light settings) on 32 vCPUs, summing to 71 min.", "The learned potential PET-OMat, finite-difference Hessian to precondition DFT's relaxation, 2 runs (20 atoms): 11 s each on 4 vCPUs (AMD EPYC).", "VASP, vdW-DF-cx relaxation, 2 runs (20 atoms, 24 k-points, spin-polarised, 3 steps): 3.8 to 5.4 min each on 32 vCPUs.", "VASP, vdW-DF-cx single point with band energies (20 atoms, 90 k-points, bands at 126 k-points, spin-polarised): 14 min on 32 vCPUs (AMD EPYC).", "Together these used 50 vCPU-hours."]}}